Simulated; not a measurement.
{"formula": "Sr3MgIn2", "space_group": "P4/mmm", "property": "relaxed structure and formation energy", "method": {"name": "r²SCAN", "program": "dft", "known_error": "On alloys and other crystals with few anions or none in our tests, it missed measured formation enthalpies by 0.05 eV per atom and volumes by 1.5% on average. Its competing phases and elements may have used any of our builds. Put on one zero, their energies agreed within 0.13 meV per atom in nine of ten, but about one magnetic run in fifty ended in another state."}, "notes": ["A learned potential took the relaxation's first steps, and DFT finished it. No distortion of lower symmetry was looked for, except any that an order of spins or orbitals brings, so the crystal may be unstable against one.", "The hull is built from a list of measured and predicted phases of these elements, in the same method. Most of those were relaxed by a learned potential and then loosely by DFT, which in a few left the potential's cell as it was.", "The states at the Fermi level are averaged over about 0.1 eV.", "A label such as Sr1 counts that element's sites, in the structure's order.", "The formation energy is relative to fcc Sr (ferromagnetic in r²SCAN, unlike the real metal; the moments lower that metal by about 8 meV per Sr atom), hcp Mg and tetragonal In.", "Our list of phases has no other structure of this formula, so none was compared."], "structure": {"cell": {"a": 4.098, "c": 12.324}, "sites": [["Sr", "1a", 0, 0, 0], ["Sr", "2g", 0, 0, 0.3222], ["Mg", "1d", 0.5, 0.5, 0.5], ["In", "2h", 0.5, 0.5, 0.1636]], "relaxed_in": "r²SCAN", "before_relaxation": {"source": "a calculated one from the Alexandria database", "space_group": "P4/mmm", "cell": {"a": 4.115, "c": 12.291}, "sites": [["Sr", "1a", 0, 0, 0], ["Sr", "2g", 0, 0, 0.3238], ["Mg", "1d", 0.5, 0.5, 0.5], ["In", "2h", 0.5, 0.5, 0.1626]]}}, "values": {"formation_energy_eV_per_atom": -0.383, "energy_above_hull_meV_per_atom": 46, "cohesive_energy_eV_per_atom": 2.37, "band_gap_eV": 0.0, "states_at_fermi_level_per_eV_per_atom": 0.63, "unenhanced_sommerfeld_coefficient_mJ_per_K2_per_mol_of_atoms": 1.49, "density_g_per_cm3": 4.15, "volume_Å3_per_atom": 34.5, "magnetic_order": "none", "dimensions_of_bonding": 3, "is_polar": false, "nearest_neighbours_Å": {"Sr–In": 3.5, "Sr–Mg": 3.63}, "neighbours": {"Sr1": "8 In at 3.53 Å and 6 Sr (2 at 3.97 and 4 at 4.10 Å)", "Sr2": "4 In at 3.50 Å, 4 Mg at 3.63 Å and 5 Sr (1 at 3.97 and 4 at 4.10 Å)", "Mg": "8 Sr at 3.63 Å", "In": "8 Sr (4 at 3.50 and 4 at 3.53 Å)"}, "lowest_mixture_of_other_formulas": [{"formula": "SrMgIn", "space_group": "P4/nmm", "share_of_atoms": 0.5, "formation_energy_eV_per_atom": -0.428, "structure_is_by_analogy": true}, {"formula": "Sr28In11", "space_group": "Imm2", "share_of_atoms": 0.283, "formation_energy_eV_per_atom": -0.388, "structure_is_from": "the Materials Project"}, {"formula": "Sr3In2", "space_group": "C2/c", "share_of_atoms": 0.217, "formation_energy_eV_per_atom": -0.484, "structure_is_by_analogy": true}], "energy_above_that_mixture_meV_per_atom": 46}, "notes_on_the_results": {"notes": ["The relaxed crystal is itself among the listed phases, one from Alexandria.", "No moments survive from a start with parallel spins."]}, "run_times": {"relaxation_and_ground_state": ["The learned potential PET-MAD, first guess at the structure, which DFT may not use (6 atoms): 13 s on 4 vCPUs (AMD EPYC).", "r²SCAN single point, 4 runs (6 atoms): from 6 s (144 k-points, light settings) to 12 s (50 k-points, spin-polarised) on 4 vCPUs (AMD EPYC), summing to 40 s.", "r²SCAN relaxation (6 atoms, 243 k-points, 5 steps): 14 s on 4 vCPUs (AMD EPYC).", "r²SCAN relaxation (6 atoms, 432 k-points, 5 steps): 12 s on 16 vCPUs (AMD EPYC).", "r²SCAN single point with band energies (6 atoms, 200 k-points, bands at 130 k-points): 18 s on 4 vCPUs (AMD EPYC).", "Together these used 8.9 vCPU-minutes."]}}